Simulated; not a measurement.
{"formula": "Y8CO4N3", "space_group": "R-3m", "property": "electric field gradients and quadrupole couplings", "method": {"name": "r²SCAN", "program": "dft", "known_error": "In our tests on 74 crystals, 83 quadrupole couplings of various elements lay typically 10% from the measured ones, and within 25% four times in five, though small ones can be far off."}, "notes": ["The gradients are for atoms at rest. Vzz is the tensor's principal value of largest size. A coupling is the size of eQVzz/h, for the isotope's tabulated quadrupole moment Q (Stone, IAEA, INDC(NDS)-0833, 2021). A site's number counts its element's sites in the structure's order."], "caution": "Some of these results are doubtful; see the notes after them.", "structure": {"cell": {"a": 6.893, "c": 16.854}, "sites": [["Y", "6c", 0, 0, 0.2532], ["Y", "18h", 0.1665, 0.8335, 0.0807], ["C", "3a", 0, 0, 0], ["O", "3b", 0, 0, 0.5], ["O", "9d", 0.5, 0, 0.5], ["N", "9e", 0.5, 0, 0]], "relaxed_in": "r²SCAN", "starting_structure": "a guess, made by putting other elements into another crystal's structure, and relaxing or resizing it with learned potentials"}, "values": {"sites": {"Y1": {"Vzz_1e21_V_per_m2": 0.93, "asymmetry": 0.0}, "Y2": {"Vzz_1e21_V_per_m2": -3.8, "asymmetry": 0.28}, "C": {"Vzz_1e21_V_per_m2": 0.29, "asymmetry": 0.0}, "O1": {"Vzz_1e21_V_per_m2": -0.7, "asymmetry": 0.0, "isotope": "17O", "quadrupole_coupling_size_MHz": 0.435, "highest_NQR_line_MHz": 0.13}, "O2": {"Vzz_1e21_V_per_m2": -1.1, "asymmetry": 0.06, "isotope": "17O", "quadrupole_coupling_size_MHz": 0.682, "highest_NQR_line_MHz": 0.204}, "N": {"Vzz_1e21_V_per_m2": 0.68, "asymmetry": 0.81, "Vzz_axis": "along c", "isotope": "14N", "quadrupole_coupling_size_MHz": 0.334, "highest_NQR_line_MHz": 0.318}}}, "ground_state": {"method": "r²SCAN", "program": "dft", "energy_above_hull_meV_per_atom": 11, "magnetic_order": "none"}, "notes_on_the_results": {"notes": ["By Löwdin's projections, N's p orbital along the axis of Vzz holds 1.41 electrons, and the two across it 1.42 each on average. These counts move charge from anions to cations, so they compare only between sites with like neighbours, and to about 0.03 electron. In our tests an imbalance of under 0.2 electron followed the gradient poorly.", "At Y1, Y2, C, O1 and O2, a coarser mesh of k-points may change the gradient by up to a quarter, or by 0.04 × 10²¹ V/m² where it is small.", "Where the asymmetry is near 1, Vzz's sign and axis say little."]}, "run_times": {"this_property": ["r²SCAN single point with electric field gradients (16 atoms, 1,024 k-points): 13 s on 16 vCPUs (AMD EPYC).", "r²SCAN single point with electric field gradients (16 atoms, 7×7×7 k-mesh): 18 s on 4 vCPUs (AMD EPYC).", "r²SCAN single point (16 atoms, 1,024 k-points): 17 s on 16 vCPUs (AMD EPYC).", "Together these used 9.2 vCPU-minutes."]}}